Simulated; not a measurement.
{"formula": "MgRh4Ga3", "space_group": "R-3m", "property": "electric field gradients and quadrupole couplings", "method": {"name": "r²SCAN", "program": "dft", "known_error": "In our tests on 74 crystals, 83 quadrupole couplings of various elements lay typically 10% from the measured ones, and within 25% four times in five, though small ones can be far off."}, "notes": ["The gradients are for atoms at rest. Vzz is the tensor's principal value of largest size. A coupling is the size of eQVzz/h, for the isotope's tabulated quadrupole moment Q (Stone, IAEA, INDC(NDS)-0833, 2021). A site's number counts its element's sites in the structure's order."], "caution": "Some of these results are doubtful; see the notes after them.", "values": {"sites": {"Mg": {"Vzz_1e21_V_per_m2": 0.13, "asymmetry": 0.0, "isotope": "25Mg", "quadrupole_coupling_size_MHz": 0.638, "highest_NQR_line_MHz": 0.191}, "Rh1": {"Vzz_1e21_V_per_m2": -0.41, "asymmetry": 0.0}, "Rh2": {"Vzz_1e21_V_per_m2": 0.71, "asymmetry": 0.0}, "Ga1": {"Vzz_1e21_V_per_m2": -1.22, "asymmetry": 0.0, "Vzz_axis": "along c (towards a neighbouring Rh)", "isotope": "69Ga", "quadrupole_coupling_size_MHz": 5.04, "highest_NQR_line_MHz": 2.52}, "Ga2": {"Vzz_1e21_V_per_m2": 0.36, "asymmetry": 0.0, "Vzz_axis": "along c (towards a neighbouring Rh)", "isotope": "69Ga", "quadrupole_coupling_size_MHz": 1.47, "highest_NQR_line_MHz": 0.736}}}, "structure": {"cell": {"a": 4.265, "c": 20.843}, "sites": [["Mg", "3a", 0, 0, 0], ["Rh", "6c", 0, 0, 0.1282], ["Rh", "6c", 0, 0, 0.3784], ["Ga", "3b", 0, 0, 0.5], ["Ga", "6c", 0, 0, 0.2533]], "relaxed_in": "r²SCAN", "starting_structure": "a guess, made by putting other elements into another crystal's structure, and relaxing or resizing it with learned potentials"}, "ground_state": {"method": "r²SCAN", "program": "dft", "energy_above_hull_meV_per_atom": 0, "magnetic_order": "none"}, "notes_on_the_results": {"notes": ["By Löwdin's projections, Ga1's p orbital along the axis of Vzz holds 0.75 electrons, and the two across it 0.73 each on average; Ga2's p orbital along the axis of Vzz holds 0.78 electrons, and the two across it 0.79 each on average. These counts move charge from anions to cations, so they compare only between sites with like neighbours, and to about 0.03 electron. In our tests an imbalance of under 0.2 electron followed the gradient poorly.", "At Mg, Rh1 and Rh2, a coarser mesh of k-points may change the gradient by up to a quarter, or by 0.04 × 10²¹ V/m² where it is small."]}, "run_times": {"this_property": ["r²SCAN single point with electric field gradients (8 atoms, 4,000 k-points): 15 s on 16 vCPUs (AMD EPYC).", "r²SCAN single point with electric field gradients (8 atoms, 1,728 k-points): 32 s on 4 vCPUs (AMD EPYC).", "r²SCAN single point (8 atoms, 864 k-points): 23 s on 4 vCPUs (AMD EPYC).", "Together these used 7.7 vCPU-minutes."]}}